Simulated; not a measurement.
{"formula": "Y2O3", "space_group": "Ia-3", "property": "point defect", "of": {"defect": "Y vacancy", "site": ["Y", "8a", 0, 0, 0]}, "method": {"name": "HSE06 supercell at one k-point, with the atoms relaxed from where r²SCAN left them after a search in PBEsol, and corrected for its size, with r²SCAN's changes of energy in a larger supercell of 160 atoms", "program": "VASP 6.6.1, with our DFT code for the band gap and the permittivities, and pydefect 0.10.1 for the correction", "known_error": "This sort of defect wasn't checked systematically, but donors' levels deeper than 0.1 eV were 0.3 eV from measured ones on average, and anion vacancies' 0.5 eV; it binds localised holes less deeply than our study in r²SCAN, by up to 2 eV in the widest gaps; those tests had no larger supercell and no relaxation in the hybrid."}, "notes": ["An element's sites are numbered in the order in which the structure lists them.", "The remaining notes are on the crystal's structure and ground state.", "The gap in r²SCAN is typically 20 to 30% too narrow, by our tests."], "caution": "Some of these results are doubtful; see the notes after them.", "structure": {"cell": {"a": 10.61}, "sites": [["Y", "8a", 0, 0, 0], ["Y", "24d", 0.2826, 0, 0.25], ["O", "48e", 0.0983, 0.1408, 0.6299]], "relaxed_in": "r²SCAN", "starting_structure": "a measured one from the Crystallography Open Database"}, "values": {"stable_charges": null, "transition_levels": null}, "ground_state": {"method": "r²SCAN", "program": "our DFT code", "energy_above_hull_meV_per_atom": 0, "magnetic_order": "none"}, "notes_on_the_results": {"notes": ["Charges from +3 to −3 were calculated, in a supercell of 80 atoms whose images lie 10.6 Å apart. There, at one mean-value k-point, away from Γ, VASP relaxed 109 defect structures with PBEsol, and then, with r²SCAN, the best at each charge that the defect held. A relaxation stops, often at its first step in the second functional, once it is predicted to gain under 4 meV more in the first or 8 meV in the second, and that gain is counted. One that runs out of steps may have up to 50 meV left. The size correction (after Kumagai and Oba) uses a static permittivity of 12.8. Each of two sites of Y had its own search through the charges. The numbers here are for the site Y1, on which the defect costs least in r²SCAN, to within 0.1 eV, in mid-gap.", "VASP then relaxed the perfect cell and eight of the defect's structures in HSE06, on the same lattice. The perfect cell's atoms moved by up to 0.01 Å, which gained 0.01 eV, and the defect's structures were given the same moves beforehand. The valence-band top is the perfect cell's highest level, moved by r²SCAN's step from its k-point to the true top, and the gap of 5.7 eV is HSE06's by our DFT code.", "With r²SCAN, VASP also relaxed the states that are stable or nearly so in a larger supercell, of 160 atoms whose images lie 15.0 Å apart, and corrected them likewise. That changed their energies by +0.24 eV at +3, +0.14 eV at +1, +0.10 eV at 0, −0.01 eV at −2 and −0.02 eV at −3. HSE06 wasn't run in that cell, and its energies at those charges are given the same changes.", "Its levels in HSE06 aren't settled, since not every run finished soundly.", "Counting from the valence-band top, the study from r²SCAN's energies, in the same gap, has (+3/+1) unsettled at 0.33 eV; (+1/0) at 1.07 eV; (0/−2) unsettled at 1.16 eV; (−2/−3) at 1.99 eV. That study's energy at a charge of −2 isn't plain r²SCAN's, whose self-interaction tends to spread a carrier. The trapped hole's energy is taken from its orbital, as calculated in the same structure without that carrier. Not all of that study's levels are settled.", "These further numbers aren't settled. By HSE06's own states, at +3, +2, +1, 0, −1, −2 and −3, (+2/+1) lies 0.88 eV above the valence-band top, (+1/0) lies 1.15 eV above the valence-band top, (0/−2) lies 1.47 eV above the valence-band top and (−2/−3) lies 1.60 eV above the valence-band top.", "The remaining notes are on the crystal's structure and ground state.", "Only estimates put some other structures of this formula higher, so one may still be lower. They rest partly on a stored DFT result in ABINIT's r²SCAN, shifted by a fit to the scale of our DFT code's r²SCAN, and partly on structures that a learned potential relaxed, and DFT didn't."]}, "run_times": {"this_property": ["Our DFT code, r²SCAN single point (40 atoms, 3×3×3 k-mesh): 11 s on 4 vCPUs (Intel Xeon 6975P-C).", "Our DFT code, HSE06 single point with band energies (40 atoms, 2×2×2 k-mesh, bands at 2 k-points): 1.7 min on 16 vCPUs (AMD EPYC).", "Our DFT code, r²SCAN single point with band energies (40 atoms, 32 k-points, bands at 4 k-points): 79 s on 4 vCPUs (AMD EPYC 7R43).", "Our DFT code, r²SCAN DFPT Γ-point phonons, permittivity and Born charges with their ground state (40 atoms, 3×3×3 k-mesh, further k-points of its own for the field's response): 6 s on one H100 GPU.", "pydefect, finite-size charge corrections, 138 runs: 1 to 5 s each on 4 vCPUs, summing to 5.8 min.", "Its runs, timed or not, include those on the perfect crystal, and the semilocal search for the defect's structures."]}}